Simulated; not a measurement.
{"formula": "CsTlSeO3", "space_group": "P-3m1", "property": "effective masses", "method": {"name": "r²SCAN without spin–orbit coupling or phonons, as the bare bands' conductivity masses, averaged over each edge's carriers at 300 K", "program": "The DFT code and BoltzTraP2 26.3.1", "known_error": "Without spin–orbit coupling, masses in compounds of Tl, Pb, Bi, Po or At can be far off, and in our tests on two lead chalcogenides were about four times the measured ones or more."}, "notes": ["A carrier's mass is the harmonic mean over directions.", "The distance to the next band is the least at one k-point, among the states within 0.1 eV of the edge.", "Spin–orbit coupling on its heavy atoms can change the masses markedly.", "Coordinates of k are in the reciprocal axes of the conventional cell.", "The remaining notes are on the crystal's structure and ground state.", "The gap in r²SCAN is typically 20 to 30% too narrow, by our tests.", "With spin–orbit coupling a gap in r²SCAN is usually too narrow, so it needn't be nearer the real one than the gap without."], "structure": {"cell": {"a": 6.397, "c": 7.539}, "sites": [["Cs", "2d", "1/3", "2/3", 0.1572], ["Tl", "1a", 0, 0, 0], ["Tl", "1b", 0, 0, 0.5], ["Se", "2d", "1/3", "2/3", 0.6685], ["O", "6i", 0.1941, 0.8059, 0.764]], "relaxed_in": "r²SCAN", "starting_structure": "a guess, made by putting other elements into another crystal's structure, and relaxing or resizing it with learned potentials"}, "values": {"electron_mass_mₑ": 0.55, "electron_masses_by_direction_mₑ": {"in the ab plane": 0.59, "along c": 0.49}, "electron_density_of_states_mass_mₑ": 0.54, "effective_density_of_conduction_states_at_300_K_per_cm3": 1e+19, "conduction_bottom_at": "Γ", "distance_to_the_next_conduction_band_eV": 0.29, "hole_mass_mₑ": 1.4, "hole_masses_by_direction_mₑ": {"in the ab plane": 0.98, "along c": 10}, "hole_density_of_states_mass_mₑ": 2.3, "effective_density_of_valence_states_at_300_K_per_cm3": 8.7e+19, "valence_top_at": "near k = (0, 0, 0.32)", "distance_to_the_next_valence_band_eV": 0.57}, "ground_state": {"method": "r²SCAN", "program": "dft", "energy_above_hull_meV_per_atom": 6, "magnetic_order": "none"}, "run_times": {"this_property": ["r²SCAN single point with band energies, 2 runs (12 atoms, 36 k-points): 5 s (bands at 1 k-point) and 8 s (bands at 31 k-points) on 4 vCPUs (AMD EPYC).", "r²SCAN single point with band energies, 4 runs (12 atoms, 36 k-points): from 7 s to 19 s (both of those: bands at 320 k-points) on 16 vCPUs, summing to 49 s.", "BoltzTraP2, band interpolation and Boltzmann transport (12 atoms, 4 bands, 239 irreducible k-points): 4 s on 4 vCPUs (AMD EPYC).", "Together these used 14 vCPU-minutes."]}}